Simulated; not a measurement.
{"formula": "Rb2TaOCl5", "space_group": "I4mm", "property": "Bader charges", "method": {"name": "r²SCAN+rVV10, with Bader's analysis of the density", "program": "our DFT code", "known_error": "In our tests on over 100 crystals, our DFT code's and VASP's mean charges of an element differed by 0.01 e in the median, and by about 0.3 e at most, in perchlorates, where our DFT code's match a calculation with all the electrons."}, "notes": ["Sites are numbered by element in the order of the structure's list, and are given only where an element's atoms differ by 0.05 e or more.", "A Bader charge is not an oxidation state: in a salt it's usually smaller, and in an alloy it also counts how the atoms share the space.", "Our own script averages the atoms' charges, and gives any maximum of the density on a bond between two like atoms of a non-metal or metalloid to those atoms.", "The values leave out spin–orbit coupling.", "The remaining notes are on the crystal's structure and ground state.", "The gap of a halide in r²SCAN+rVV10 is typically 25 to 35% too narrow, by our tests."], "structure": {"cell": {"a": 6.842, "c": 10.134}, "sites": [["Rb", "4b", 0, 0.5, 0], ["Ta", "2a", 0, 0, 0.2287], ["O", "2a", 0, 0, 0.0568], ["Cl", "2a", 0, 0, 0.4873], ["Cl", "8c", 0.247, 0.247, 0.252]], "relaxed_in": "r²SCAN+rVV10", "starting_structure": "a calculated one from the Alexandria database"}, "values": {"mean_charges_e": {"Rb": 0.89, "Ta": 2.65, "O": -1.02, "Cl": -0.68}, "charges_of_unlike_sites_e": {"Cl1": -0.77, "Cl2": -0.66}, "mean_basin_volumes_Å3": {"Rb": 27.4, "Ta": 10.7, "O": 21.0, "Cl": 30.0}}, "ground_state": {"method": "r²SCAN+rVV10", "program": "our DFT code", "energy_above_hull_meV_per_atom": 23, "magnetic_order": "none"}, "run_times": {"this_property": ["Our DFT code, r²SCAN+rVV10 single point with Bader charges (9 atoms, 200 k-points): 37 s on 4 vCPUs (Intel Xeon)."]}}